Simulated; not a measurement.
{"formula": "Sc2S3", "space_group": "C2/m", "property": "large polarons", "method": {"name": "r²SCAN, by Fröhlich's model and Feynman's solution of it, from the band masses, the Born charges and the vibrations at Γ", "program": "dft", "known_error": "In our tests on six simple semiconductors and halides, the electrons' coupling lay within 20% of the value that follows from measurements in five (listed by Devreese, arXiv:cond-mat/0004497) and was half of it in CuCl (whose measured phonon we took from memory), and holes, edges of d or f bands and compounds of Pb, Bi or Po weren't tested."}, "notes": ["Masses are in electron masses, at the polar phonons' energy from each band edge, and α is the Fröhlich coupling. The model leaves out short-range forces, which can trap a carrier whatever its α.", "Here k is in the reciprocal vectors of the cell that is given.", "The remaining notes are on the crystal's structure and ground state.", "The gap in r²SCAN is typically 20 to 30% too narrow, by our tests."], "caution": "Some of these results are doubtful; see the notes after them.", "structure": {"cell": {"a": 6.404, "b": 11.076, "c": 6.37, "beta": 109.55}, "sites": [["Sc", "2a", 0, 0, 0], ["Sc", "2d", 0, 0.5, 0.5], ["Sc", "4g", 0, 0.3328, 0], ["S", "4i", 0.2622, 0, 0.7556], ["S", "8j", 0.2487, 0.338, 0.7595]], "relaxed_in": "r²SCAN", "starting_structure": "a calculated one from the Materials Project"}, "values": {"electron_frohlich_coupling": null, "electron_polaron_binding_meV": null, "electron_polaron_mass_m_e": null, "hole_frohlich_coupling": 1.32, "hole_polaron_binding_meV": 61, "hole_polaron_mass_m_e": 0.86, "mean_longitudinal_polar_phonon_meV": 45}, "ground_state": {"method": "r²SCAN", "program": "dft", "energy_above_hull_meV_per_atom": 0, "magnetic_order": "none"}, "notes_on_the_results": {"notes": ["ε∞ is 7.14 and ε₀ is 20.7, and 1/ε∞ − 1/ε₀, as a mean over directions, is 0.0919. The longitudinal polar modes that screen most lie between 36 and 49 meV.", "Electrons, at the zone-boundary point k = (0, 1, 0): the conductivity mass is 0.48, and α uses ⟨√m⟩² = 0.55. Summed over the polar modes, α is 1.19, and with a mean phonon of 45 meV the length √(ħ/2mω) is 12.4 Å. The polaron is bound by 54.5 meV, and its mass is 0.61. With the band's anisotropy, the coupling is taken to add to the polaron's mass as α = 1.40 would in a round band. By direction and band, the masses run from about 0.32 to 2.1 or more, so one mass stands for them only roughly. None of these numbers for the electrons counts as a value, since in r²SCAN another valley at the zone-boundary point k = (0.5, 0.5, −0.5), or a flat stretch of the band, lies within 0.05 eV of their edge, and the model leaves that out.", "Holes, at Γ: the conductivity mass is 0.65, and α uses ⟨√m⟩² = 0.69, over 2 bands. Summed over the polar modes, α is 1.32, and with a mean phonon of 45 meV the length √(ħ/2mω) is 11.1 Å. The polaron is bound by 61.0 meV, and its mass is 0.86. With the band's anisotropy, the coupling is taken to add to the polaron's mass as α = 1.51 would in a round band. By direction and band, the masses run from about 0.33 to 1.3 or more, so one mass stands for them only roughly.", "With so narrow a calculated gap, ε∞ and a light band's mass can be far off, and the polarons' values with them."]}, "run_times": {"this_property": ["r²SCAN DFPT Γ-point phonons, permittivity and Born charges with their ground state (10 atoms, 80 k-points, further k-points of its own for the field's response): 44 s on 16 vCPUs (AMD EPYC).", "r²SCAN single point with band energies, 2 runs (10 atoms, 36 k-points, bands at 105 k-points): 7 to 10 s each on 16 vCPUs (AMD EPYC).", "r²SCAN single point with band energies, 3 runs (10 atoms, 36 k-points, bands at 25 k-points): 8 to 10 s each on 4 vCPUs (AMD EPYC), summing to 28 s.", "Together these used 18 vCPU-minutes."]}}